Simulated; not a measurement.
{"formula": "Zr6AgAs2", "space_group": "P-62m", "property": "optical response and colour of a metal", "method": {"name": "r²SCAN", "program": "dft", "known_error": "In our tests on 21 metals, its reflectance near 633 nm missed the measured one by 4 percentage points in the median, but by 19 to 28 in copper, TiN and AuAl₂, and in an earlier test by 38 in VN."}, "notes": ["The spectrum is that of independent particles, without local fields or spin–orbit coupling. The free electrons' damping isn't calculated, but taken as 0.1 eV. The transitions between bands are smeared by 0.1 eV, and their lifetimes, which would smooth peaks and dips, are left out.", "A reflectance is a flat surface's at normal incidence, and the colour is that of its mirror reflection in daylight. They and ε are means over polarisations. The film is free-standing and has that mean ε, and the sunlight is AM1.5G. The sphere is far smaller than the wavelength, and a value for a range is a mean over photon energy.", "The lowest plasmon is taken as the first energy at which ε₁ rises through zero with an ε₂ under 2, or under 5 if that zero is sharp. The strongest peak of energy loss can lie far higher. Over 8 eV ε₁ often grazes zero, so the plasmon can be many eV wide, and another zero could have counted. Its energy hasn't been tested against measurement."], "values": {"unscreened_plasma_energy_of_free_electrons_eV": 3.08, "least_unscreened_plasma_energy_over_polarisations_eV": 2.19, "polarisation_of_plasmon_and_onset": "along c", "lowest_plasmon_eV": 17.09, "interband_onset_eV": null, "reflectance_percent": {"450 nm": 48, "550 nm": 55, "633 nm": 57, "650 nm": 56}, "permittivity_at_633_nm": {"ε1": 0.95, "ε2": 24}, "interband_ε2": {"0.5 eV": 46, "0.75 eV": 26, "1 eV": 30, "1.25 eV": 35, "1.5 eV": 27, "2 eV": 23, "3 eV": 13, "5 eV": 11}, "colour_CIELAB": {"L*": 79, "a*": -1, "b*": 6, "C*": 6}, "sunlight_absorbed_by_an_opaque_piece_percent": 44, "daylight_through_a_10_nm_film_percent": 22, "width_of_hyperbolic_range_eV": 0.0, "absorption_of_a_small_sphere_in_water_um2_per_um3": {"400 to 700 nm": 15, "700 to 1350 nm": 4.3}, "mean_interband_ε2_from_800_to_2500_nm": 31}, "structure": {"cell": {"a": 7.535, "c": 3.752}, "sites": [["Zr", "3f", 0.414, 0, 0], ["Zr", "3g", 0.7369, 0, 0.5], ["Ag", "1a", 0, 0, 0], ["As", "2d", "1/3", "2/3", 0.5]], "relaxed_in": "r²SCAN", "starting_structure": "a guess, made by putting other elements into a known structure and scaling its cell"}, "ground_state": {"method": "r²SCAN", "program": "dft", "energy_above_hull_meV_per_atom": 109, "magnetic_order": "none"}, "notes_on_the_results": {"notes": ["The free electrons' plasma energy is 3.08 eV (2.2 across c and 4.3 along c). The plasmon is given for light polarised along c, where the crystal conducts best. That polarisation's ε₁ first rises through zero at 0.88 eV, but with an ε₂ of 27 that is too damped to count as a plasmon. The lowest zero that is sharp, or has little loss, is the plasmon at 17.09 eV.", "Up to 8 eV, the mean ε₂ of the transitions between bands has local peaks of 35 at 1.2 eV and 7.8 at 7.2 eV. For light polarised along c, the ε₂ of the transitions between bands is already over 1 at 0.3 eV, the lowest energy that is looked at, so no onset is given. A clear window, in which it stays under 1 just above the plasmon, is looked for only where the plasmon lies under 5 eV.", "At 633 nm, by axis, ε is 4.3 + 26i across c and −5.7 + 21i along c. Depending on the polarisation, it reflects 55% across c and 60% along c, a contrast of 5 points.", "The absorption of a small sphere of it in water has no strong, clear peak between 0.5 and 5 eV, but rises to 50 μm² per μm³ by 5 eV. The sphere's plasmon needs ε₁ near −3.5 and a small ε₂.", "From 1.28 eV to 2.32 eV, ε₁ is negative for one polarisation and positive for another, and that is the widest of several such stretches. But to count as hyperbolic it has to be larger in size than ε₂ in both, and no such range is 0.05 eV wide. Within that stretch it comes nearest at 1.48 eV, where ε is 7.7 + 26i across c and −6.7 + 29i along c."]}, "run_times": {"this_property": ["r²SCAN single point with independent-particle optics (9 atoms, 432 k-points, 146 bands, k·p interpolation between the k-points): 1.9 min on 4 vCPUs (AMD EPYC)."]}}